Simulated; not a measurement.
{"formula": "Sc5ZrAg4", "space_group": "P4/mmm", "property": "optical response and colour of a metal", "method": {"name": "r²SCAN", "program": "dft", "known_error": "In our tests on 21 metals, its reflectance near 633 nm missed the measured one by 4 percentage points in the median, but by 19 to 28 in copper, TiN and AuAl₂, and in an earlier test by 38 in VN."}, "notes": ["The spectrum is that of independent particles, without local fields or spin–orbit coupling. The free electrons' damping isn't calculated, but taken as 0.1 eV. The transitions between bands are smeared by 0.1 eV, and their lifetimes, which would smooth peaks and dips, are left out.", "A reflectance is a flat surface's at normal incidence, and the colour is that of its mirror reflection in daylight. They and ε are means over polarisations. The film is free-standing and has that mean ε, and the sunlight is AM1.5G. The sphere is far smaller than the wavelength, and a value for a range is a mean over photon energy.", "r²SCAN puts the filled d bands of Ag too high, so any transitions from them begin too low, in a true metal by some tenths of an eV.", "The lowest plasmon is taken as the first energy at which ε₁ rises through zero with an ε₂ under 2, or under 5 if that zero is sharp. The strongest peak of energy loss can lie far higher. Over 8 eV ε₁ often grazes zero, so the plasmon can be many eV wide, and another zero could have counted. Its energy hasn't been tested against measurement."], "values": {"unscreened_plasma_energy_of_free_electrons_eV": 3.83, "least_unscreened_plasma_energy_over_polarisations_eV": 2.62, "polarisation_of_plasmon_and_onset": "across c", "lowest_plasmon_eV": 11.62, "interband_onset_eV": null, "reflectance_percent": {"450 nm": 42, "550 nm": 44, "633 nm": 49, "650 nm": 51}, "permittivity_at_633_nm": {"ε1": -2.9, "ε2": 9.7}, "interband_ε2": {"0.5 eV": 67, "0.75 eV": 47, "1 eV": 25, "1.25 eV": 16, "1.5 eV": 12, "2 eV": 9.5, "3 eV": 9.1, "5 eV": 5.0}, "plasmonic_quality_−ε1/ε2_at_633_nm": 0.3, "colour_CIELAB": {"L*": 73, "a*": 2, "b*": 3, "C*": 4}, "sunlight_absorbed_by_an_opaque_piece_percent": 41, "daylight_through_a_10_nm_film_percent": 41, "width_of_hyperbolic_range_eV": 0.0, "absorption_of_a_small_sphere_in_water_um2_per_um3": {"400 to 700 nm": 25, "700 to 1350 nm": 7.9}, "mean_interband_ε2_from_800_to_2500_nm": 30}, "structure": {"cell": {"a": 3.36, "c": 18.332}, "sites": [["Sc", "1a", 0, 0, 0], ["Sc", "2g", 0, 0, 0.1905], ["Sc", "2g", 0, 0, 0.3828], ["Zr", "1d", 0.5, 0.5, 0.5], ["Ag", "2h", 0.5, 0.5, 0.0945], ["Ag", "2h", 0.5, 0.5, 0.2865]], "relaxed_in": "r²SCAN", "starting_structure": "a calculated one from the Alexandria database"}, "ground_state": {"method": "r²SCAN", "program": "dft", "energy_above_hull_meV_per_atom": 17, "magnetic_order": "none"}, "notes_on_the_results": {"notes": ["The free electrons' plasma energy is 3.83 eV (4.3 across c and 2.6 along c). The plasmon is given for light polarised across c, where the crystal conducts best. That polarisation's ε₁ first rises through zero at 4.10 eV, but with an ε₂ of 5.5 that is too damped to count as a plasmon. The lowest zero that is sharp, or has little loss, is the plasmon at 11.62 eV.", "Up to 8 eV, the mean ε₂ of the transitions between bands has a local peak of 8.6 at 6.3 eV. For light polarised across c, the ε₂ of the transitions between bands is already over 1 at 0.3 eV, the lowest energy that is looked at, so no onset is given. A clear window, in which it stays under 1 just above the plasmon, is looked for only where the plasmon lies under 5 eV.", "At 633 nm, depending on the polarisation, it reflects 47% across c and 53% along c, a contrast of 5 points by the unrounded values.", "Between 0.5 and 5 eV, a small sphere of it in water absorbs with its most prominent peak at 4.95 eV, where its cross-section for each volume is 60 μm² per μm³ and ε is 0.65 + 5.1i for the polarisation that absorbs most. The sphere's plasmon needs ε₁ near −3.5 and a small ε₂.", "From 2.57 eV to 2.86 eV, ε₁ is negative for one polarisation and positive for another, and that is the widest of several such stretches. But to count as hyperbolic it has to be larger in size than ε₂ in both, and no such range is 0.05 eV wide. Within that stretch it comes nearest at 2.78 eV, where ε is −0.68 + 9.6i across c and 0.69 + 9.8i along c."]}, "run_times": {"this_property": ["r²SCAN single point with independent-particle optics (10 atoms, 324 k-points, 162-point k-mesh for the optics, 166 bands, k·p interpolation between the k-points): 89 s on 4 vCPUs (AMD EPYC)."]}}